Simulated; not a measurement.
{"material": "amorphous Ge₃₉Ga₂₁Se₄₀", "family": "selector and phase-change alloys", "design": {"base": "Se", "second": "Ge", "second_percent": 39, "third": "Ga", "third_percent": 21, "fourth": null, "fourth_percent": 0}, "nominal_atomic_percent": {"Ga": 21.0, "Ge": 39.0, "Se": 40.0}, "method": "One cell of this glass, which learned potentials quenched from the melt and DFT then relaxed. One cell's values scatter about the glass's. The melts were cooled under a load, which was chosen to bring six trial glasses near their measured densities. So fast a quench leaves more disorder than a real glass has, and the composition may really crystallise or unmix. VASP then calculated the cells in r²SCAN+rVV10 at one k-point, without spin. A cell counts as relaxed if no force is over 0.15 eV/Å. A learned potential proposes how the ions follow a strain or a field, and directions in which it slides are pinned. That can leave one cell's modulus a fifth too high. The moduli are Voigt's averages, an upper bound. Neighbours are counted within 0.4 Å of the sum of their covalent radii but not across four-membered rings, and their means are over the atoms. The mean bond length averages each kind of bond's median. The formation energy is from the elements' crystals and molecules, whose runs had their own cutoff and k-meshes, with no correction. The electrons' responses are plain r²SCAN's. The spectrum is of independent electrons on a finer mesh, with the empty bands raised by HSE06's shift. Tauc's line is fitted where α is 100,000 to 400,000 per cm. The index is at 1550 nm, from that spectrum alone. The index leaves out the defects' absorption, below the Tauc gap or under 0.25 eV in r²SCAN. A nearly gapless cell's index can be a fifth from the others'.", "check_against_measurements": {"summary": "Against measurements on chalcogenide films and glasses, this method's mean error, and its root-mean-square error in a change, were: density 3% low and 4% (32 cases, and 1 with no value); Young's modulus 14% low and 20% (32 cases); index 7% high and 11% (18 cases); dielectric constant κ 4% high and 24% (8 cases, and 2 with no value); Tauc gap 22% low and 29% (27 cases). Over amorphous materials of all sorts, they were 1% high and 2% for 50 bond lengths, and 1% high and 13% for 53 coordination numbers. Between like materials the Tauc gap did no better than predicting no change. There were too few cases to judge dielectric constant κ. No formation energy or thermal conductivity was compared.", "properties": {"density": {"bar": "met", "least_change_taken_as_resolved": "10%"}, "Young's modulus": {"bar": "missed, with an error in a change of 20%, against a bar of 13% and 44% for predicting no change", "least_change_taken_as_resolved": "22%"}, "refractive index": {"bar": "missed, with an error in a change of 11%, against a bar of 3.5% and 22% for predicting no change", "least_change_taken_as_resolved": "13%"}, "mean bond length": {"bar": "missed, with an error in a change of 2.7% among films, against a bar of 2% and 22% for predicting no change", "least_change_taken_as_resolved": "4%"}, "mean coordination number": {"bar": "missed, with an error in a change of 13% (15% among films), against a bar of 10% and 69% for predicting no change", "least_change_taken_as_resolved": "17%"}}, "failed": {"Tauc gap, between like materials": "an error in a change of 29%, against a bar of 9% and 24% for predicting no change"}}, "atoms_in_the_cell": {"Ga": 20, "Ge": 38, "Se": 39}, "density_g_per_cm3": 5.0, "youngs_modulus_gpa": 48.092, "mean_coordination": 3.402, "mean_bond_length_angstrom": 2.486, "formation_energy_ev_per_atom": -0.216, "static_dielectric_constant": 21.457, "refractive_index": 4.015, "tauc_gap_ev": 0.799, "bulk_modulus_gpa": 34.322, "shear_modulus_gpa": 18.987, "electronic_dielectric_constant": 13.115, "hse06_gap_between_levels_at_gamma_ev": 0.866, "failures": [], "structure_from_the_learned_potential": {"cubic_cell_side_angstrom": 13.457, "positions_angstrom": {"Ga": [[1.822, 8.934, 5.486], [11.328, 7.784, 4.55], [4.15, 6.66, 11.169], [3.054, 13.433, 7.167], [4.492, 6.459, 5.085], [8.818, 9.293, 12.014], [1.962, 8.914, 0.912], [11.56, 6.107, 12.082], [5.323, 1.537, 0.803], [11.121, 2.603, 1.326], [12.195, 11.893, 6.136], [9.538, 11.777, 9.017], [6.942, 7.156, 8.918], [5.968, 13.1, 11.064], [6.341, 3.563, 11.422], [6.784, 1.082, 7.632], [2.753, 12.415, 0.098], [4.706, 4.651, 0.877], [1.577, 2.606, 1.267], [10.205, 12.167, 1.959]], "Ge": [[0.07, 10.096, 13.218], [3.872, 9.431, 6.739], [1.662, 6.468, 0.401], [10.359, 9.805, 10.172], [7.558, 6.746, 3.233], [1.708, 3.778, 10.375], [6.84, 9.183, 10.365], [12.597, 2.806, 7.378], [2.09, 12.464, 9.201], [7.654, 6.606, 0.567], [8.787, 0.789, 13.047], [6.518, 3.401, 1.857], [1.802, 6.043, 11.445], [2.154, 6.343, 8.219], [8.98, 8.534, 4.259], [12.878, 4.175, 9.361], [4.584, 10.296, 3.275], [7.487, 4.304, 4.009], [2.829, 8.786, 8.854], [0.94, 10.322, 9.148], [1.298, 2.89, 6.126], [0.02, 9.917, 6.879], [3.54, 3.917, 7.105], [12.045, 5.8, 3.117], [13.213, 3.87, 4.284], [8.251, 9.62, 6.444], [12.449, 9.657, 3.298], [13.213, 7.341, 10.76], [9.015, 2.491, 5.198], [11.968, 13.201, 11.341], [11.868, 2.093, 12.454], [6.931, 12.026, 6.146], [8.632, 10.374, 2.612], [13.111, 6.473, 8.482], [12.214, 0.424, 7.766], [11.948, 7.99, 6.925], [12.769, 9.734, 10.884], [9.845, 8.442, 8.105]], "Se": [[12.835, 5.714, 0.77], [11.645, 9.345, 1.053], [5.027, 4.157, 4.86], [6.735, 11.689, 3.447], [7.166, 1.555, 10.258], [2.083, 6.507, 5.598], [11.178, 3.915, 5.729], [3.963, 10.337, 0.624], [9.358, 1.02, 2.089], [0.858, 2.375, 12.435], [4.261, 2.99, 12.493], [4.414, 11.699, 6.067], [7.563, 9.477, 0.631], [10.116, 4.623, 2.294], [10.341, 0.555, 9.402], [5.213, 7.672, 3.12], [9.762, 11.702, 6.537], [3.216, 0.729, 1.787], [9.218, 6.861, 12.094], [8.096, 3.059, 7.332], [7.867, 3.99, 13.313], [5.753, 7.841, 6.711], [8.977, 6.224, 8.197], [2.521, 4.786, 2.011], [11.018, 3.892, 11.013], [5.567, 5.25, 9.758], [13.109, 1.994, 2.7], [5.141, 6.825, 13.383], [0.375, 12.415, 0.22], [1.456, 9.753, 3.215], [3.501, 13.047, 11.205], [6.504, 13.001, 13.44], [1.495, 0.564, 5.467], [0.493, 0.765, 9.449], [6.924, 11.5, 9.347], [4.369, 9.081, 10.75], [4.377, 1.764, 8.023], [12.17, 12.081, 3.597], [10.089, 12.125, 12.918]]}}, "structure_relaxed_by_dft": {"cubic_cell_side_angstrom": 13.394, "positions_angstrom": {"Ga": [[1.845, 8.918, 5.412], [11.298, 7.77, 4.468], [4.152, 6.637, 11.14], [3.006, 0.037, 7.21], [4.553, 6.463, 5.119], [9.117, 9.602, 12.196], [1.936, 8.881, 0.928], [11.635, 6.08, 12.079], [5.304, 1.496, 0.832], [11.035, 2.555, 1.345], [12.062, 11.818, 6.084], [9.444, 11.74, 8.848], [7.075, 7.153, 9.122], [5.911, 13.0, 10.966], [6.309, 3.483, 11.38], [6.689, 1.074, 7.532], [2.712, 12.345, 0.112], [4.656, 4.574, 0.927], [1.506, 2.587, 1.286], [10.081, 12.079, 2.052]], "Ge": [[0.079, 10.011, 13.09], [3.835, 9.412, 6.732], [1.878, 6.438, 0.378], [10.248, 9.765, 9.986], [7.574, 6.711, 3.037], [1.646, 3.75, 10.291], [6.864, 9.198, 10.572], [12.469, 2.807, 7.306], [2.071, 12.36, 9.196], [7.514, 6.826, 0.426], [8.72, 0.736, 12.91], [6.562, 3.391, 1.803], [1.824, 6.028, 11.303], [2.189, 6.204, 8.187], [8.917, 8.404, 4.262], [12.74, 4.123, 9.314], [4.567, 10.259, 3.328], [7.572, 4.322, 3.919], [2.78, 8.653, 8.802], [0.907, 10.228, 9.1], [1.258, 2.909, 6.074], [0.003, 9.878, 6.795], [3.482, 3.954, 6.976], [12.038, 5.819, 2.974], [13.158, 3.923, 4.226], [8.091, 9.466, 6.393], [12.424, 9.655, 3.272], [13.184, 7.244, 10.627], [8.998, 2.5, 5.17], [11.958, 13.113, 11.14], [11.764, 2.054, 12.373], [6.829, 11.982, 6.244], [8.528, 10.28, 2.687], [13.077, 6.367, 8.338], [12.098, 0.418, 7.643], [11.896, 7.914, 6.854], [12.651, 9.618, 10.773], [9.785, 8.373, 7.974]], "Se": [[12.919, 5.531, 0.712], [11.687, 9.13, 1.062], [5.14, 4.172, 4.873], [6.671, 11.691, 3.462], [7.06, 1.524, 10.143], [2.11, 6.49, 5.513], [11.109, 3.988, 5.68], [3.954, 10.298, 0.639], [9.217, 0.993, 2.038], [0.824, 2.349, 12.376], [4.228, 2.932, 12.452], [4.333, 11.701, 6.069], [7.475, 9.443, 0.65], [10.082, 4.61, 2.274], [10.229, 0.579, 9.267], [5.249, 7.675, 3.163], [9.643, 11.599, 6.377], [3.152, 0.722, 1.799], [9.533, 7.135, 12.322], [8.077, 3.051, 7.29], [7.931, 3.781, 13.149], [5.713, 7.829, 6.831], [9.045, 6.144, 8.334], [2.49, 4.679, 2.139], [10.905, 3.907, 10.975], [5.617, 5.235, 9.761], [12.993, 1.956, 2.743], [4.686, 6.804, 0.088], [0.324, 12.361, 0.12], [1.457, 9.857, 3.187], [3.444, 13.028, 11.169], [6.487, 12.888, 13.345], [1.485, 0.565, 5.466], [0.425, 0.725, 9.406], [6.862, 11.404, 9.275], [4.312, 9.057, 10.665], [4.276, 1.882, 8.036], [12.135, 12.082, 3.534], [10.151, 11.892, 12.986]]}}, "run_times": ["melt and quench on a learned NEP in LAMMPS, and an anneal on PET-MAD-S 1.6, 6 runs (97 to 103 atoms): 944 to 1,735 s each on 4 vCPUs (AMD EPYC).", "r²SCAN+rVV10 relaxation in VASP, 6 runs (97 to 103 atoms): 313 to 1,124 s each on 16 vCPUs (AMD EPYC, Intel Xeon).", "r²SCAN response to a field in VASP, 4 runs (97 to 103 atoms): 1,464 to 2,735 s each on 16 vCPUs (AMD EPYC, Intel Xeon).", "r²SCAN+rVV10 force constants in VASP, 4 runs (97 to 103 atoms): 443 to 737 s each on 16 vCPUs (AMD EPYC).", "r²SCAN+rVV10 elastic constants in VASP, 6 runs (97 to 103 atoms): 558 to 1,604 s each on 16 vCPUs (AMD EPYC, Intel Xeon).", "HSE06 levels in VASP, 4 runs (97 to 103 atoms): 176 to 242 s each on 16 vCPUs (AMD EPYC).", "r²SCAN optical spectrum in VASP, 4 runs (97 to 103 atoms): 424 to 685 s each on 16 vCPUs (AMD EPYC)."]}